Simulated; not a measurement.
{"formula": "LaGdO3", "space_group": "Pnma", "property": "band gap and magnetic moments under pressure", "method": {"name": "r²SCAN, from cells of slightly less and more volume with the shape and atoms relaxed, at 0 K", "program": "dft", "known_error": "In our tests of r²SCAN on nine mostly stiff crystals without moments, the gap's dE/d ln V was on average 1.0 eV from the measured one and its dE/dP 7 meV per GPa, though a soft crystal's error per GPa can be many times that, and those tests say nothing of a magnet's slopes."}, "notes": ["The remaining notes are on the crystal's structure and ground state.", "The gap in r²SCAN is typically 20 to 30% too narrow, by our tests.", "r²SCAN can choose the wrong magnetic order, or give one to a crystal that really has none."], "caution": "Some of these results are doubtful; see the notes after them.", "structure": {"cell": {"a": 6.151, "b": 8.641, "c": 5.938}, "sites": [["La", "4c", 0.0491, 0.25, 0.484], ["Gd", "4a", 0, 0, 0], ["O", "4c", 0.4336, 0.25, 0.6365], ["O", "8d", 0.1914, 0.5727, 0.6894]], "relaxed_in": "r²SCAN", "starting_structure": "a guess, made by putting other elements into another crystal's structure, and relaxing or resizing it with learned potentials"}, "values": {"gap_slope_with_pressure_meV_per_GPa": -3.0, "gap_slope_with_log_volume_eV": 0.4, "least_direct_gap_slope_with_log_volume_eV": 0.43, "log_moment_slope_with_log_volume": 0.02, "hydrostatic_bulk_modulus_GPa": 136}, "ground_state": {"method": "r²SCAN", "program": "dft", "energy_above_hull_meV_per_atom": 36, "band_gap_eV": 4.73, "magnetic_order": "antiferromagnetic", "kind_of_order_is_decided_in_this_method": false}, "notes_on_the_results": {"notes": ["With 2% less and more volume (steps of 0.02 in ln V), and the shape and atoms relaxed, in the same magnetic order, the pressure changes by +2.84 and −2.60 GPa, which is a bulk modulus of 136 GPa. Each 1% of volume changes a by 0.23%, b by 0.51% and c by 0.26%.", "The r²SCAN gap changes by −11 meV when squeezed and by +5 meV when stretched, so dE/d ln V is 0.40 eV and dE/dP is −3.0 meV per GPa. The two sides differ, so that slope is rough.", "The least direct gap changes by −12 meV when squeezed and by +5 meV when stretched, so its dE/d ln V is 0.43 eV and its dE/dP is −3.2 meV per GPa. The two sides differ, so that slope is rough.", "The integral of the spin density's size, which is 1.41 μB per atom, changes by −0.05% when squeezed and by +0.05% when stretched, so d ln m/d ln V is 0.02.", "A slope of under 1 eV in the volume is within the method's error, so even its sign is unsure.", "The remaining notes are on the crystal's structure and ground state.", "Another structure of this formula, one built by analogy with a form of GdErO₃, in space group C2, lies 19 meV per atom below the crystal.", "The magnetic order is undecided, since the lowest states are too close to rank with confidence.", "The gap depends on the order: in r²SCAN and on the same k-points, another state, with a net moment of 3.5 μB per formula unit, has a gap that is 0.27 eV narrower."]}, "run_times": {"this_property": ["r²SCAN relaxation in a fixed cell, 6 runs (20 atoms, 144 k-points, spin-polarised): from 35 s (1 step) to 95 s (5 steps) on 16 vCPUs (AMD EPYC), summing to 7.1 min.", "r²SCAN single point with band energies, 3 runs (20 atoms, 144 k-points, bands at 61 k-points, spin-polarised): 32 to 33 s each on 16 vCPUs (AMD EPYC), summing to 98 s.", "Together these used 2.3 vCPU-hours."]}}